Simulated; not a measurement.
{"formula": "Hf2Te", "space_group": "C2/m", "property": "electric field gradients and quadrupole couplings", "method": {"name": "r²SCAN", "program": "dft", "known_error": "In our tests on 74 crystals, 83 quadrupole couplings of various elements lay typically 10% from the measured ones, and within 25% four times in five, though small ones can be far off."}, "notes": ["The gradients are for atoms at rest. Vzz is the tensor's principal value of largest size. A coupling is the size of eQVzz/h, for the isotope's tabulated quadrupole moment Q (Stone, IAEA, INDC(NDS)-0833, 2021). A site's number counts its element's sites in the structure's order.", "Spin–orbit coupling is left out, which can move the gradients at and beside Hf and Te. In our tests it moved some heavy elements' by next to nothing, and Bi's in Bi₂Se₃ by over half."], "caution": "Some of these results are doubtful; see the notes after them.", "values": {"sites": {"Hf1": {"Vzz_1e21_V_per_m2": -21.3, "asymmetry": 0.37, "Vzz_axis": "at 84° to its shortest bond (to Te)", "isotope": "177Hf", "quadrupole_coupling_size_MHz": 1733, "highest_NQR_line_MHz": 366}, "Hf2": {"Vzz_1e21_V_per_m2": -13.8, "asymmetry": 0.19, "Vzz_axis": "along c", "isotope": "177Hf", "quadrupole_coupling_size_MHz": 1125, "highest_NQR_line_MHz": 240}, "Hf3": {"Vzz_1e21_V_per_m2": -12.0, "asymmetry": 0.87, "Vzz_axis": "along b", "isotope": "177Hf", "quadrupole_coupling_size_MHz": 980, "highest_NQR_line_MHz": 193}, "Hf4": {"Vzz_1e21_V_per_m2": -10.4, "asymmetry": 0.51, "Vzz_axis": "along b", "isotope": "177Hf", "quadrupole_coupling_size_MHz": 850, "highest_NQR_line_MHz": 177}, "Te1": {"Vzz_1e21_V_per_m2": 5.99, "asymmetry": 0.46}, "Te2": {"Vzz_1e21_V_per_m2": 7.11, "asymmetry": 0.45}}}, "structure": {"cell": {"a": 15.244, "b": 3.751, "c": 10.094, "beta": 90.49}, "sites": [["Hf", "4i", 0.0882, 0, 0.4239], ["Hf", "4i", 0.2209, 0, 0.1267], ["Hf", "4i", 0.2502, 0, 0.6164], ["Hf", "4i", 0.4106, 0, 0.3425], ["Te", "4i", 0.1338, 0, 0.8699], ["Te", "4i", 0.4169, 0, 0.8007]], "relaxed_in": "r²SCAN", "starting_structure": "a calculated one from the Materials Project"}, "ground_state": {"method": "r²SCAN", "program": "dft", "energy_above_hull_meV_per_atom": 18, "magnetic_order": "none"}, "notes_on_the_results": {"notes": ["At Te1 and Te2, a coarser mesh of k-points may change the gradient by up to a quarter, or by 0.04 × 10²¹ V/m² where it is small.", "Where the asymmetry is near 1, Vzz's sign and axis say little.", "The remaining notes are on the crystal's structure and ground state.", "Learned potentials relaxed some other structures of this formula and put them higher, and DFT didn't calculate them, so one may still be lower."]}, "run_times": {"this_property": ["r²SCAN single point with electric field gradients, 2 runs (12 atoms): 17 s (320 k-points) and 46 s (800 k-points) on 16 vCPUs (AMD EPYC)."]}}